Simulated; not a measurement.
{"material": "amorphous Mg₁O₀.₈₆N₀.₁ on GaAs", "family": "amorphous insulators on silicon, germanium and other cubic channels", "design": {"channel": "GaAs", "host": "Mg", "guest": null, "share": 0.4, "nitrogen": 0.1}, "what": "one periodic stack of amorphous Mg₁O₀.₈₆N₀.₁ and GaAs(001), with two interfaces", "formula": "Ga48Mg88As40N10O85", "method": "A stack is periodic, with two abrupt interfaces on GaAs(001), and has no native oxide, interlayer, hydrogen or fixed charge. Both of the channel's faces end in Ga. The insulator has just enough extra anions to take the electrons of the faces' cut bonds. The insulator was melted and quenched between the faces by the learned potential PET-MAD, with every mass set to 25 u, under restraints that keep the channel whole, its back bonds free of anions, the anions apart and the film unpolarised. Then r²SCAN relaxed it for up to about eight steps at one k-point, with the channel's inner planes held, and lined up the two sides by the potentials at their atoms. The insulator's edges are medians over 6 cells of the glass alone, which PET-MAD quenched and r²SCAN relaxed. They are from PBE0 with 1/ε∞ of exact exchange, in one snapshot of PET-MAD's zero-point and 300 K vibrations. The channel's edges are HSE06's at r²SCAN's lattice, with the valence edge raised as spin–orbit coupling raises r²SCAN's. The code is our DFT code, but for the channel's lattice and spin–orbit shift and the glass's ε∞, which are VASP's.", "check_against_measurements": {"summary": "This method failed its check, against internal photoemission from one group on 12 channels and photoemission from seven groups on silicon. Between channels, a change in the insulator's conduction edge over the channel's valence edge was 0.68 eV off (root mean square), where 0.5 was allowed and predicting no change gives 0.70. A change of insulator was 0.69 eV off for electrons, against 0.64, and 0.87 for holes, against 0.92. Without silica, both were about twice as far off as predicting no change. Against internal photoemission, the conduction edges of insulators other than silica lay 0.5 eV too low on silicon, on average, and 0.5 eV too high on germanium. Barriers for holes were 0.7 eV too high on average, and Al₂O₃'s and HfO₂'s on silicon 0.9 to 2.3 eV too high. Nine of the alloy channels weren't compared, SiGe among them. The channel's gap, which the barrier for electrons subtracts, is unchecked, as are the density, the permittivity and the bonds.", "properties": {}}, "caveats": ["The potential feels no long-range field, and it sets where the ions near the interface end up, and so the interface's dipole. Melting eight pairs again in r²SCAN moved their mean barriers by up to 0.7 eV, and the standard errors leave that out.", "A stack has a gap if r²SCAN gives it over 0.3 eV at its one k-point. The others are averaged in, and the mean is unsound if they are the majority.", "By our own rule, a cell is partly crystallised if its cations' strongest Bragg peak is over half a perfect crystal's. Glassy ones have 0.15 to 0.4 of it, and some lie between.", "The hybrid's gaps of these glasses can miss those of real films by about 2 eV either way. Silica's is 9.9 eV against a measured 8.9 (Afanas'ev and Stesmans, 2000)."], "this_stack": {"electron_barrier_ev": 1.496, "hole_barrier_ev": 1.456, "r2scan_gap_at_one_k_point_ev": 0.902}, "mean_of_all_stacks": {"electron_barrier_ev": 1.201, "hole_barrier_ev": 1.752, "percent_with_a_gap": 90.0}, "partly_crystallised": false, "strongest_bragg_peak_of_the_cations": 0.209, "mean_atom_of_the_channel_faces": {"bonds_to_insulator_anions": 1.938, "bonds_to_insulator_cations": 0.625, "bonds_along_the_face": 0.0, "share_with_under_four_bonds": 0.188}, "largest_force_left_ev_angstrom": 0.113, "quench_ps": 13.8, "structure_from_learned_potential": {"lattice_angstrom": [[11.336, 0.0, 0.0], [0.0, 11.336, 0.0], [0.0, 0.0, 33.248]], "sites_fractional": [["Ga", 0.0158, 0.0254, 0.4236], ["Ga", 0.2346, 0.2523, 0.4212], ["Ga", 0.0337, 0.5081, 0.4228], ["Ga", 0.2323, 0.734, 0.4327], ["Ga", 0.5163, 0.0195, 0.4179], ["Ga", 0.7236, 0.2484, 0.4265], ["Ga", 0.5115, 0.5221, 0.4331], ["Ga", 0.735, 0.7299, 0.4252], ["As", 0.1303, 0.3808, 0.3771], ["As", 0.3746, 0.1341, 0.3824], ["As", 0.1258, 0.8741, 0.3871], ["As", 0.3719, 0.6269, 0.3881], ["As", 0.6181, 0.3872, 0.3855], ["As", 0.8662, 0.1318, 0.3844], ["As", 0.6215, 0.8671, 0.3803], ["As", 0.8762, 0.6187, 0.3859], ["Ga", 0.997, 0.2487, 0.3402], ["Ga", 0.2483, 0.9986, 0.3418], ["Ga", 0.9993, 0.7517, 0.3426], ["Ga", 0.2582, 0.5075, 0.3396], ["Ga", 0.5023, 0.2562, 0.3404], ["Ga", 0.7494, 0.0005, 0.3405], ["Ga", 0.4931, 0.7456, 0.3403], ["Ga", 0.7506, 0.5003, 0.3411], ["As", 0.125, 0.125, 0.2983], ["As", 0.375, 0.375, 0.2983], ["As", 0.125, 0.625, 0.2983], ["As", 0.375, 0.875, 0.2983], ["As", 0.625, 0.125, 0.2983], ["As", 0.875, 0.375, 0.2983], ["As", 0.625, 0.625, 0.2983], ["As", 0.875, 0.875, 0.2983], ["Ga", 0.0, 0.0, 0.2557], ["Ga", 0.25, 0.25, 0.2557], ["Ga", 0.0, 0.5, 0.2557], ["Ga", 0.25, 0.75, 0.2557], ["Ga", 0.5, 0.0, 0.2557], ["Ga", 0.75, 0.25, 0.2557], ["Ga", 0.5, 0.5, 0.2557], ["Ga", 0.75, 0.75, 0.2557], ["As", 0.125, 0.375, 0.2131], ["As", 0.375, 0.125, 0.2131], ["As", 0.125, 0.875, 0.2131], ["As", 0.375, 0.625, 0.2131], ["As", 0.625, 0.375, 0.2131], ["As", 0.875, 0.125, 0.2131], ["As", 0.625, 0.875, 0.2131], ["As", 0.875, 0.625, 0.2131], ["Ga", 0.0, 0.25, 0.1705], ["Ga", 0.25, 0.0, 0.1705], ["Ga", 0.0, 0.75, 0.1705], ["Ga", 0.25, 0.5, 0.1705], ["Ga", 0.5, 0.25, 0.1705], ["Ga", 0.75, 0.0, 0.1705], ["Ga", 0.5, 0.75, 0.1705], ["Ga", 0.75, 0.5, 0.1705], ["As", 0.125, 0.125, 0.1279], ["As", 0.375, 0.375, 0.1279], ["As", 0.125, 0.625, 0.1279], ["As", 0.375, 0.875, 0.1279], ["As", 0.625, 0.125, 0.1279], ["As", 0.875, 0.375, 0.1279], ["As", 0.625, 0.625, 0.1279], ["As", 0.875, 0.875, 0.1279], ["Ga", 0.9999, 0.0075, 0.0852], ["Ga", 0.2494, 0.2496, 0.0849], ["Ga", 0.0057, 0.4986, 0.0871], ["Ga", 0.2609, 0.7416, 0.0853], ["Ga", 0.4998, 0.0011, 0.0851], ["Ga", 0.7479, 0.2552, 0.0839], ["Ga", 0.5114, 0.4949, 0.0817], ["Ga", 0.7504, 0.7485, 0.0873], ["As", 0.1388, 0.3892, 0.0422], ["As", 0.3716, 0.1237, 0.0389], ["As", 0.1289, 0.8733, 0.0466], ["As", 0.4011, 0.6418, 0.0394], ["As", 0.6299, 0.364, 0.0373], ["As", 0.8921, 0.1534, 0.0385], ["As", 0.6282, 0.8751, 0.0429], ["As", 0.8838, 0.6272, 0.0475], ["Ga", 0.0101, 0.3094, 0.9909], ["Ga", 0.2565, 0.9786, 0.0019], ["Ga", 0.987, 0.7684, 0.0069], ["Ga", 0.2847, 0.5036, 0.0013], ["Ga", 0.4219, 0.2394, 0.9794], ["Ga", 0.7934, 0.9796, 0.0178], ["Ga", 0.5773, 0.7299, 0.9905], ["Ga", 0.7698, 0.5055, 0.0032], ["Mg", 0.7638, 0.8031, 0.8476], ["Mg", 0.327, 0.6737, 0.6259], ["O", 0.1836, 0.1331, 0.8814], ["O", 0.1088, 0.5494, 0.543], ["O", 0.2576, 0.3974, 0.8774], ["N", 0.6065, 0.5232, 0.5521], ["Mg", 0.08, 0.05, 0.6481], ["O", 0.0421, 0.7829, 0.526], ["Mg", 0.9132, 0.2744, 0.829], ["O", 0.8453, 0.9359, 0.8227], ["Mg", 0.1601, 0.879, 0.6061], ["O", 0.2162, 0.5671, 0.9555], ["O", 0.4753, 0.7554, 0.6146], ["Mg", 0.4335, 0.5248, 0.5327], ["Mg", 0.2049, 0.1106, 0.7305], ["Mg", 0.6151, 0.3779, 0.5144], ["O", 0.2902, 0.7782, 0.4815], ["Mg", 0.8559, 0.4409, 0.4958], ["Mg", 0.2821, 0.5037, 0.7758], ["Mg", 0.1453, 0.4036, 0.5122], ["O", 0.8795, 0.8815, 0.987], ["O", 0.2406, 0.2971, 0.4748], ["Mg", 0.9294, 0.4624, 0.6625], ["Mg", 0.763, 0.4829, 0.5824], ["O", 0.0019, 0.5068, 0.8907], ["Mg", 0.3823, 0.3021, 0.5068], ["Mg", 0.5725, 0.1016, 0.4946], ["Mg", 0.6294, 0.7422, 0.6965], ["Mg", 0.1286, 0.3466, 0.6779], ["Mg", 0.7744, 0.9997, 0.6865], ["O", 0.9432, 0.636, 0.6649], ["Mg", 0.5515, 0.4678, 0.9607], ["Mg", 0.016, 0.9481, 0.847], ["Mg", 0.0197, 0.6255, 0.4968], ["Mg", 0.2633, 0.7104, 0.832], ["Mg", 0.6474, 0.332, 0.8114], ["Mg", 0.8902, 0.6173, 0.8683], ["Mg", 0.4386, 0.7843, 0.5596], ["O", 0.1443, 0.585, 0.8052], ["O", 0.3981, 0.356, 0.7832], ["Mg", 0.148, 0.1858, 0.825], ["Mg", 0.8052, 0.7269, 0.6318], ["Mg", 0.054, 0.9544, 0.5257], ["Mg", 0.0565, 0.9145, 0.7216], ["Mg", 0.386, 0.7459, 0.7377], ["O", 0.534, 0.0596, 0.7822], ["O", 0.4028, 0.5756, 0.7386], ["Mg", 0.6847, 0.6654, 0.9141], ["Mg", 0.3042, 0.5362, 0.6926], ["Mg", 0.3095, 0.9406, 0.499], ["O", 0.6675, 0.6112, 0.6496], ["O", 0.5492, 0.7981, 0.9409], ["O", 0.0604, 0.0184, 0.5852], ["Mg", 0.9269, 0.1722, 0.7023], ["Mg", 0.7814, 0.3421, 0.7341], ["Mg", 0.0325, 0.4213, 0.7553], ["O", 0.8208, 0.871, 0.5777], ["O", 0.4763, 0.4406, 0.4803], ["O", 0.2894, 0.711, 0.8926], ["Mg", 0.6723, 0.9293, 0.5574], ["O", 0.0853, 0.2539, 0.9472], ["O", 0.6723, 0.0732, 0.8971], ["O", 0.5412, 0.9959, 0.5911], ["O", 0.5292, 0.2306, 0.5285], ["Mg", 0.4066, 0.3429, 0.605], ["O", 0.869, 0.2451, 0.8904], ["O", 0.7169, 0.8572, 0.6592], ["O", 0.6421, 0.1089, 0.4403], ["O", 0.7449, 0.3107, 0.478], ["Mg", 0.2507, 0.9291, 0.7896], ["Mg", 0.8811, 0.0165, 0.6004], ["O", 0.1817, 0.4513, 0.7227], ["N", 0.4795, 0.8483, 0.6979], ["Mg", 0.2392, 0.267, 0.9148], ["N", 0.7826, 0.2383, 0.7893], ["O", 0.7654, 0.1454, 0.5882], ["O", 0.0666, 0.4356, 0.6217], ["Mg", 0.0226, 0.1485, 0.9039], ["O", 0.8069, 0.3928, 0.6316], ["Mg", 0.3189, 0.5392, 0.904], ["O", 0.28, 0.9774, 0.6357], ["O", 0.0714, 0.2643, 0.541], ["Mg", 0.495, 0.9217, 0.8218], ["O", 0.6046, 0.6504, 0.4539], ["Mg", 0.8803, 0.747, 0.5446], ["O", 0.1555, 0.7034, 0.6075], ["Mg", 0.5623, 0.8254, 0.4743], ["O", 0.86, 0.6274, 0.5861], ["O", 0.3954, 0.4016, 0.978], ["Mg", 0.3073, 0.0308, 0.9067], ["Mg", 0.5546, 0.2388, 0.6909], ["O", 0.6201, 0.3977, 0.7152], ["Mg", 0.5828, 0.1686, 0.5867], ["O", 0.755, 0.5243, 0.8823], ["O", 0.9099, 0.0764, 0.654], ["Mg", 0.5147, 0.46, 0.7545], ["O", 0.9795, 0.7765, 0.7436], ["Mg", 0.9045, 0.0718, 0.7812], ["Mg", 0.3713, 0.0116, 0.5887], ["N", 0.5632, 0.2938, 0.6304], ["O", 0.9874, 0.1157, 0.8319], ["Mg", 0.1003, 0.1757, 0.4884], ["N", 0.4047, 0.1491, 0.7102], ["Mg", 0.7908, 0.2022, 0.5337], ["Mg", 0.9724, 0.3413, 0.5823], ["O", 0.4681, 0.9756, 0.472], ["O", 0.837, 0.3657, 0.5474], ["O", 0.9671, 0.3387, 0.7024], ["Mg", 0.7533, 0.2279, 0.6402], ["Mg", 0.6099, 0.4408, 0.8853], ["O", 0.9634, 0.0294, 0.4786], ["Mg", 0.2993, 0.8774, 0.6819], ["O", 0.4954, 0.55, 0.91], ["Mg", 0.5675, 0.6195, 0.6029], ["Mg", 0.5819, 0.9233, 0.9006], ["Mg", 0.2061, 0.7222, 0.5391], ["Mg", 0.044, 0.5549, 0.945], ["O", 0.8428, 0.6174, 0.5019], ["O", 0.5417, 0.3075, 0.8566], ["O", 0.829, 0.7528, 0.899], ["Mg", 0.4039, 0.1874, 0.7714], ["O", 0.0097, 0.441, 0.4727], ["O", 0.8744, 0.4997, 0.7496], ["N", 0.3844, 0.8054, 0.795], ["O", 0.1272, 0.8423, 0.8223], ["N", 0.7295, 0.178, 0.6993], ["Mg", 0.6482, 0.44, 0.6593], ["O", 0.1952, 0.0577, 0.5144], ["Mg", 0.1178, 0.4631, 0.8479], ["N", 0.3925, 0.1782, 0.9312], ["O", 0.3441, 0.6384, 0.5611], ["Mg", 0.4687, 0.992, 0.7315], ["O", 0.3332, 0.4917, 0.6342], ["O", 0.2982, 0.8836, 0.5568], ["Mg", 0.2091, 0.7533, 0.9411], ["Mg", 0.3981, 0.3969, 0.8399], ["Mg", 0.229, 0.5018, 0.5854], ["O", 0.0379, 0.7313, 0.9547], ["O", 0.7173, 0.0508, 0.517], ["N", 0.5907, 0.7833, 0.8565], ["O", 0.4448, 0.9979, 0.8731], ["Mg", 0.0362, 0.7151, 0.7949], ["O", 0.2274, 0.9323, 0.7311], ["O", 0.1163, 0.1468, 0.4314], ["Mg", 0.1766, 0.1481, 0.5664], ["Mg", 0.5485, 0.8898, 0.6424], ["Mg", 0.0969, 0.7168, 0.6677], ["Mg", 0.7606, 0.5836, 0.784], ["O", 0.3268, 0.18, 0.5958], ["Mg", 0.8833, 0.651, 0.7198], ["Mg", 0.8232, 0.0649, 0.8646], ["O", 0.0633, 0.3417, 0.81], ["O", 0.951, 0.9919, 0.9006], ["O", 0.6161, 0.5057, 0.8009], ["Mg", 0.795, 0.9962, 0.4701], ["O", 0.1132, 0.6326, 0.4468], ["O", 0.5859, 0.7925, 0.5304], ["O", 0.8677, 0.6899, 0.8156], ["Mg", 0.686, 0.1123, 0.7573], ["Mg", 0.853, 0.4124, 0.9131], ["O", 0.0267, 0.0798, 0.7386], ["O", 0.731, 0.707, 0.7423], ["O", 0.9123, 0.4386, 0.9713], ["O", 0.1623, 0.1817, 0.6728], ["O", 0.3737, 0.5651, 0.8308], ["Mg", 0.9221, 0.8528, 0.9311], ["Mg", 0.5068, 0.6651, 0.814], ["Mg", 0.0226, 0.5971, 0.5965], ["O", 0.2646, 0.7032, 0.6819], ["O", 0.255, 0.9218, 0.952], ["Mg", 0.3239, 0.1408, 0.6564], ["Mg", 0.4604, 0.7218, 0.8953], ["Mg", 0.5102, 0.1564, 0.8843], ["O", 0.7965, 0.9823, 0.7441], ["O", 0.321, 0.3976, 0.55], ["O", 0.0786, 0.884, 0.6628], ["Mg", 0.7293, 0.2096, 0.9238], ["N", 0.6688, 0.6027, 0.9736], ["Mg", 0.8246, 0.8341, 0.7691], ["O", 0.2559, 0.1103, 0.7887], ["O", 0.7402, 0.8387, 0.4654], ["O", 0.6686, 0.359, 0.9351], ["Mg", 0.6731, 0.6456, 0.5126]]}, "structure_after_r2scan": {"lattice_angstrom": [[11.336, 0.0, 0.0], [0.0, 11.336, 0.0], [0.0, 0.0, 33.248]], "sites_fractional": [["Ga", 0.0052, 0.0134, 0.4219], ["Ga", 0.2252, 0.2399, 0.4216], ["Ga", 0.0263, 0.4954, 0.421], ["Ga", 0.2233, 0.7222, 0.4319], ["Ga", 0.513, 0.0061, 0.4165], ["Ga", 0.7192, 0.2336, 0.425], ["Ga", 0.507, 0.5095, 0.4338], ["Ga", 0.7633, 0.6821, 0.4452], ["As", 0.1301, 0.3721, 0.3765], ["As", 0.373, 0.1292, 0.383], ["As", 0.1223, 0.8664, 0.3863], ["As", 0.3716, 0.6224, 0.3884], ["As", 0.6156, 0.3796, 0.3856], ["As", 0.8631, 0.126, 0.3825], ["As", 0.6281, 0.8566, 0.3836], ["As", 0.8722, 0.6121, 0.3866], ["Ga", 0.9945, 0.2454, 0.3396], ["Ga", 0.2459, 0.9955, 0.3422], ["Ga", 0.9951, 0.7473, 0.3427], ["Ga", 0.2568, 0.505, 0.3401], ["Ga", 0.499, 0.2522, 0.3405], ["Ga", 0.7414, 0.9931, 0.3412], ["Ga", 0.4951, 0.747, 0.3417], ["Ga", 0.7461, 0.4966, 0.3416], ["As", 0.125, 0.125, 0.2983], ["As", 0.375, 0.375, 0.2983], ["As", 0.125, 0.625, 0.2983], ["As", 0.375, 0.875, 0.2983], ["As", 0.625, 0.125, 0.2983], ["As", 0.875, 0.375, 0.2983], ["As", 0.625, 0.625, 0.2983], ["As", 0.875, 0.875, 0.2983], ["Ga", 0.0, 0.0, 0.2557], ["Ga", 0.25, 0.25, 0.2557], ["Ga", 0.0, 0.5, 0.2557], ["Ga", 0.25, 0.75, 0.2557], ["Ga", 0.5, 0.0, 0.2557], ["Ga", 0.75, 0.25, 0.2557], ["Ga", 0.5, 0.5, 0.2557], ["Ga", 0.75, 0.75, 0.2557], ["As", 0.125, 0.375, 0.2131], ["As", 0.375, 0.125, 0.2131], ["As", 0.125, 0.875, 0.2131], ["As", 0.375, 0.625, 0.2131], ["As", 0.625, 0.375, 0.2131], ["As", 0.875, 0.125, 0.2131], ["As", 0.625, 0.875, 0.2131], ["As", 0.875, 0.625, 0.2131], ["Ga", 0.0, 0.25, 0.1705], ["Ga", 0.25, 0.0, 0.1705], ["Ga", 0.0, 0.75, 0.1705], ["Ga", 0.25, 0.5, 0.1705], ["Ga", 0.5, 0.25, 0.1705], ["Ga", 0.75, 0.0, 0.1705], ["Ga", 0.5, 0.75, 0.1705], ["Ga", 0.75, 0.5, 0.1705], ["As", 0.125, 0.125, 0.1279], ["As", 0.375, 0.375, 0.1279], ["As", 0.125, 0.625, 0.1279], ["As", 0.375, 0.875, 0.1279], ["As", 0.625, 0.125, 0.1279], ["As", 0.875, 0.375, 0.1279], ["As", 0.625, 0.625, 0.1279], ["As", 0.875, 0.875, 0.1279], ["Ga", 0.0009, 0.0049, 0.0852], ["Ga", 0.2507, 0.2462, 0.0841], ["Ga", 0.0068, 0.4963, 0.0871], ["Ga", 0.2602, 0.7415, 0.0848], ["Ga", 0.5015, 0.998, 0.0846], ["Ga", 0.7498, 0.252, 0.0845], ["Ga", 0.5097, 0.4941, 0.0819], ["Ga", 0.7503, 0.7479, 0.0868], ["As", 0.1314, 0.3801, 0.0421], ["As", 0.372, 0.1171, 0.0385], ["As", 0.1236, 0.8678, 0.0462], ["As", 0.3946, 0.6351, 0.0384], ["As", 0.6272, 0.3595, 0.0398], ["As", 0.8886, 0.145, 0.0386], ["As", 0.6227, 0.8672, 0.0417], ["As", 0.881, 0.6216, 0.048], ["Ga", 0.9994, 0.2967, 0.9912], ["Ga", 0.2518, 0.9733, 0.0018], ["Ga", 0.9815, 0.7607, 0.0066], ["Ga", 0.2753, 0.4917, 0.0014], ["Ga", 0.4084, 0.2279, 0.977], ["Ga", 0.7878, 0.9721, 0.0169], ["Ga", 0.5671, 0.7164, 0.9895], ["Ga", 0.7668, 0.4969, 0.0046], ["Mg", 0.7517, 0.7802, 0.8463], ["Mg", 0.2994, 0.6665, 0.6229], ["O", 0.164, 0.1143, 0.881], ["O", 0.0845, 0.5333, 0.5422], ["O", 0.2383, 0.3822, 0.8763], ["N", 0.5724, 0.5038, 0.5541], ["Mg", 0.0482, 0.0325, 0.6478], ["O", 0.0232, 0.7714, 0.5209], ["Mg", 0.8939, 0.2555, 0.829], ["O", 0.8314, 0.9137, 0.8216], ["Mg", 0.159, 0.8723, 0.6046], ["O", 0.2035, 0.5482, 0.9554], ["O", 0.4527, 0.7345, 0.6123], ["Mg", 0.4086, 0.5066, 0.5293], ["Mg", 0.1904, 0.0914, 0.73], ["Mg", 0.6075, 0.3614, 0.5173], ["O", 0.2738, 0.7692, 0.4807], ["Mg", 0.8415, 0.4261, 0.4943], ["Mg", 0.2436, 0.4668, 0.7674], ["Mg", 0.1193, 0.3835, 0.5136], ["O", 0.8726, 0.8717, 0.9866], ["O", 0.219, 0.2834, 0.4751], ["Mg", 0.9046, 0.4456, 0.6668], ["Mg", 0.7284, 0.4774, 0.586], ["O", 0.9828, 0.4851, 0.8895], ["Mg", 0.3655, 0.2862, 0.5049], ["Mg", 0.5639, 0.0903, 0.4936], ["Mg", 0.606, 0.7242, 0.6926], ["Mg", 0.0971, 0.3143, 0.6731], ["Mg", 0.7404, 0.9751, 0.6852], ["O", 0.9224, 0.6225, 0.6574], ["Mg", 0.5449, 0.4563, 0.9661], ["Mg", 0.0005, 0.9276, 0.8469], ["Mg", 0.0091, 0.6093, 0.4947], ["Mg", 0.2539, 0.6874, 0.8327], ["Mg", 0.6377, 0.3303, 0.813], ["Mg", 0.8665, 0.5874, 0.8651], ["Mg", 0.4208, 0.7642, 0.557], ["O", 0.1401, 0.5649, 0.8052], ["O", 0.3669, 0.3429, 0.7832], ["Mg", 0.1285, 0.1657, 0.8241], ["Mg", 0.7686, 0.7172, 0.623], ["Mg", 0.0428, 0.942, 0.5239], ["Mg", 0.0481, 0.8944, 0.722], ["Mg", 0.3667, 0.7225, 0.7389], ["O", 0.5128, 0.0395, 0.7816], ["O", 0.3682, 0.5503, 0.7362], ["Mg", 0.6679, 0.6468, 0.9138], ["Mg", 0.2784, 0.5159, 0.6877], ["Mg", 0.2985, 0.9308, 0.4973], ["O", 0.6438, 0.5843, 0.6437], ["O", 0.5356, 0.7805, 0.9401], ["O", 0.0455, 0.0021, 0.5853], ["Mg", 0.8944, 0.1361, 0.7046], ["Mg", 0.7509, 0.3157, 0.7307], ["Mg", 0.0002, 0.3853, 0.7498], ["O", 0.8009, 0.858, 0.5767], ["O", 0.4625, 0.4219, 0.4785], ["O", 0.2713, 0.6991, 0.8937], ["Mg", 0.6524, 0.9116, 0.5551], ["O", 0.07, 0.2348, 0.9477], ["O", 0.6542, 0.0551, 0.8966], ["O", 0.5301, 0.9889, 0.5877], ["O", 0.5121, 0.2159, 0.5276], ["Mg", 0.39, 0.3191, 0.6014], ["O", 0.8515, 0.225, 0.8914], ["O", 0.6844, 0.8384, 0.6552], ["O", 0.6403, 0.0934, 0.4398], ["O", 0.7398, 0.2912, 0.4767], ["Mg", 0.2364, 0.9077, 0.7908], ["Mg", 0.8644, 0.0034, 0.5981], ["O", 0.151, 0.4239, 0.7169], ["N", 0.4561, 0.8245, 0.6983], ["Mg", 0.2192, 0.2503, 0.9131], ["N", 0.7637, 0.2264, 0.7882], ["O", 0.784, 0.1556, 0.5866], ["O", 0.0389, 0.4111, 0.6212], ["Mg", 0.0043, 0.1279, 0.9047], ["O", 0.7886, 0.3769, 0.6319], ["Mg", 0.3064, 0.524, 0.9033], ["O", 0.2979, 0.9479, 0.634], ["O", 0.025, 0.2429, 0.5382], ["Mg", 0.4798, 0.9016, 0.8212], ["O", 0.6017, 0.6318, 0.457], ["Mg", 0.8612, 0.7455, 0.5388], ["O", 0.1306, 0.6939, 0.6031], ["Mg", 0.5609, 0.8096, 0.471], ["O", 0.8308, 0.6172, 0.5774], ["O", 0.3912, 0.3878, 0.9835], ["Mg", 0.2912, 0.0138, 0.9058], ["Mg", 0.5293, 0.2162, 0.6891], ["O", 0.5921, 0.3767, 0.7136], ["Mg", 0.5835, 0.1565, 0.5825], ["O", 0.7314, 0.4954, 0.881], ["O", 0.8809, 0.0448, 0.6545], ["Mg", 0.4873, 0.4416, 0.7525], ["O", 0.9655, 0.7565, 0.7413], ["Mg", 0.8891, 0.0486, 0.7817], ["Mg", 0.3602, 0.0063, 0.5841], ["N", 0.5478, 0.2716, 0.628], ["O", 0.9674, 0.0976, 0.8322], ["Mg", 0.0821, 0.1593, 0.4859], ["N", 0.3793, 0.1331, 0.7104], ["Mg", 0.8006, 0.192, 0.5288], ["Mg", 0.9161, 0.3142, 0.587], ["O", 0.4617, 0.9619, 0.4703], ["O", 0.7961, 0.3652, 0.5459], ["O", 0.9401, 0.3007, 0.7], ["Mg", 0.7353, 0.2102, 0.6413], ["Mg", 0.5831, 0.4189, 0.8904], ["O", 0.9508, 0.022, 0.477], ["Mg", 0.2761, 0.8535, 0.6817], ["O", 0.4827, 0.5354, 0.9176], ["Mg", 0.5092, 0.5757, 0.607], ["Mg", 0.5636, 0.9041, 0.8994], ["Mg", 0.185, 0.7125, 0.5378], ["Mg", 0.031, 0.5401, 0.943], ["O", 0.8219, 0.6063, 0.4932], ["O", 0.5235, 0.2949, 0.8554], ["O", 0.8182, 0.7245, 0.8972], ["Mg", 0.3846, 0.1711, 0.7717], ["O", 0.9945, 0.4308, 0.471], ["O", 0.8544, 0.4834, 0.7365], ["N", 0.3698, 0.7816, 0.796], ["O", 0.1088, 0.8216, 0.8212], ["N", 0.7019, 0.1555, 0.6989], ["Mg", 0.6258, 0.4171, 0.6585], ["O", 0.1813, 0.0481, 0.5141], ["Mg", 0.0992, 0.4436, 0.8464], ["N", 0.3742, 0.1654, 0.9294], ["O", 0.3197, 0.6223, 0.5573], ["Mg", 0.4391, 0.971, 0.7312], ["O", 0.332, 0.4861, 0.6288], ["O", 0.2828, 0.8711, 0.555], ["Mg", 0.1993, 0.7399, 0.9428], ["Mg", 0.379, 0.3866, 0.839], ["Mg", 0.2103, 0.4895, 0.5826], ["O", 0.0278, 0.7162, 0.955], ["O", 0.7078, 0.0427, 0.5185], ["N", 0.5797, 0.7667, 0.8564], ["O", 0.4277, 0.9809, 0.872], ["Mg", 0.0237, 0.6921, 0.793], ["O", 0.2179, 0.9126, 0.7323], ["O", 0.1132, 0.1277, 0.4295], ["Mg", 0.1483, 0.1403, 0.5656], ["Mg", 0.5083, 0.8742, 0.6406], ["Mg", 0.0738, 0.7051, 0.6617], ["Mg", 0.7443, 0.5651, 0.7751], ["O", 0.297, 0.1657, 0.5954], ["Mg", 0.8654, 0.645, 0.7126], ["Mg", 0.8059, 0.0427, 0.8649], ["O", 0.0416, 0.3247, 0.8072], ["O", 0.933, 0.9701, 0.9005], ["O", 0.5991, 0.4948, 0.7948], ["Mg", 0.7814, 0.9868, 0.4696], ["O", 0.1052, 0.6195, 0.4453], ["O", 0.5676, 0.7799, 0.5281], ["O", 0.8503, 0.6614, 0.8119], ["Mg", 0.6644, 0.0931, 0.7577], ["Mg", 0.8352, 0.3925, 0.9138], ["O", 0.0117, 0.0574, 0.7392], ["O", 0.716, 0.6955, 0.7371], ["O", 0.9016, 0.4255, 0.9716], ["O", 0.1434, 0.153, 0.6707], ["O", 0.3842, 0.5576, 0.8446], ["Mg", 0.9061, 0.8287, 0.9302], ["Mg", 0.5006, 0.6482, 0.8144], ["Mg", 0.9914, 0.5778, 0.5952], ["O", 0.2363, 0.6804, 0.6784], ["O", 0.2461, 0.909, 0.953], ["Mg", 0.3052, 0.1157, 0.6552], ["Mg", 0.445, 0.6957, 0.8921], ["Mg", 0.4928, 0.1397, 0.8817], ["O", 0.7813, 0.9671, 0.743], ["O", 0.296, 0.3782, 0.5479], ["O", 0.0822, 0.8732, 0.6628], ["Mg", 0.7112, 0.1893, 0.9242], ["N", 0.6657, 0.5922, 0.9747], ["Mg", 0.8095, 0.816, 0.7669], ["O", 0.2388, 0.0903, 0.7892], ["O", 0.7428, 0.8236, 0.4708], ["O", 0.6503, 0.3368, 0.9386], ["Mg", 0.647, 0.627, 0.5196]]}, "definitions": "The barrier for holes is the channel's valence edge less the insulator's, and that for electrons is the insulator's conduction edge less the channel's. By our own rule, the glass's valence edge passes over one filled level for every 20 anions, which in oxides usually puts it 0.2 to 0.7 eV under the highest, and with nitrogen can put it further. Its conduction edge passes over up to as many empty levels that are spread over fewer than ten atoms.", "run_times": ["r²SCAN and HSE06 on the channel's crystal in our DFT code (8 atoms): 46 s on 16 vCPUs (Intel Xeon).", "melt, quench and vibrations of the glass with PET-MAD, 6 runs (133 atoms): 2,557 to 3,021 s each on 4 vCPUs (AMD EPYC).", "r²SCAN relaxation of the glass in our DFT code, 6 runs (133 atoms): 213 to 528 s each on 16 vCPUs (AMD EPYC).", "levels of the glass in our DFT code, once with HSE06 and twice with dielectric-dependent PBE0, 6 runs (133 atoms): 305 to 602 s each on 16 vCPUs (AMD EPYC).", "melt and quench of the insulator on the channel with PET-MAD, 10 runs (271 atoms): 662 to 1,746 s each on 16 vCPUs (AMD EPYC, Intel Xeon).", "r²SCAN relaxation of the stack in our DFT code, 10 runs (271 atoms): 202 to 1,113 s each on 16 vCPUs (AMD EPYC, Intel Xeon)."]}